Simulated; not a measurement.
{"formula": "SrCoGe", "space_group": "P4/nmm", "property": "Bader charges", "method": {"name": "r²SCAN+rVV10, with Bader's analysis of the density", "program": "our DFT code", "known_error": "In our tests on over 100 crystals, our DFT code's and VASP's mean charges of an element differed by 0.01 e in the median, and by about 0.3 e at most, in perchlorates, where our DFT code's match a calculation with all the electrons."}, "notes": ["A Bader charge is not an oxidation state: in a salt it's usually smaller, and in an alloy it also counts how the atoms share the space.", "Our own script averages the atoms' charges, and gives any maximum of the density on a bond between two like atoms of a non-metal or metalloid to those atoms.", "Electrons between the atoms, as in an electride, count as an atom's unless the density has a maximum there.", "The remaining notes are on the crystal's structure and ground state.", "r²SCAN puts the magnetic metals Cr, Fe and Co too low in energy beside many of their compounds, so one that has been made can seem unstable, most of all where that element is among its competing phases.", "r²SCAN+rVV10 can give a metal moments that are too large, or that the real one lacks, and can choose the wrong order."], "caution": "The crystal's structure or ground state is in some doubt; see the notes after the results.", "structure": {"origin_choice": 2, "cell": {"a": 4.046, "c": 8.784}, "sites": [["Sr", "2c", 0.25, 0.25, 0.3], ["Co", "2a", 0.75, 0.25, 0], ["Ge", "2c", 0.25, 0.25, 0.86]], "relaxed_in": "r²SCAN+rVV10", "starting_structure": "a calculated one from the Alexandria database"}, "values": {"mean_charges_e": {"Sr": 1.16, "Co": -0.13, "Ge": -1.03}, "mean_basin_volumes_Å3": {"Sr": 26.9, "Co": 14.4, "Ge": 30.6}}, "ground_state": {"method": "r²SCAN+rVV10", "program": "our DFT code", "energy_above_hull_meV_per_atom": 136, "magnetic_order": "antiferromagnetic"}, "notes_on_the_results": {"notes": ["The remaining notes are on the crystal's structure and ground state.", "An estimate puts this formula's other structure higher. It rests on a stored DFT result in our DFT code's r²SCAN+rVV10.", "In its magnetic order, a distortion strains the crystal by up to 0.8%, which is averaged out in the structure that is given."]}, "run_times": {"this_property": ["Our DFT code, r²SCAN+rVV10 single point with Bader charges (12 atoms, 288 k-points, spin-polarised): 58 s on 16 vCPUs (AMD EPYC)."]}}